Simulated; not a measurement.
{"formula": "La2Au4SnBi", "space_group": "P-3m1", "property": "Mössbauer parameters", "of": {"nucleus": "119Sn"}, "method": {"name": "r²SCAN", "program": "dft", "known_error": "In our tests its isomer shifts missed 27 measured ones by 0.12 mm/s on average, and its splittings were typically a quarter off, and too large for tin(II)."}, "notes": ["The parameters are for atoms at rest. Velocities are for the γ ray of 23.87 keV. The splitting has the sign of eQVzz, for the excited level's tabulated quadrupole moment Q of −132 mb (Stone, IAEA, INDC(NDS)-0833, 2021).", "The isomer shift is against CaSnO₃ or SnO₂, from the density at the nucleus by a straight line that is fitted to the measured shifts of 27 sites. How well it ranks similar crystals hasn't been tested.", "Spin–orbit coupling is left out, which can move the gradients at and beside Au, Sn and Bi. In our tests it moved some heavy elements' by next to nothing, and Bi's in Bi₂Se₃ by over half."], "structure": {"cell": {"a": 4.846, "c": 9.748}, "sites": [["La", "2d", "1/3", "2/3", 0.2497], ["Au", "2d", "1/3", "2/3", 0.614], ["Au", "2d", "1/3", "2/3", 0.9085], ["Sn", "1a", 0, 0, 0], ["Bi", "1b", 0, 0, 0.5]], "relaxed_in": "r²SCAN", "starting_structure": "a calculated one from the Open Quantum Materials Database"}, "values": {"sites": {"Sn": {"isomer_shift_mm_per_s": 1.93, "quadrupole_splitting_mm_per_s": 0.84, "Vzz_1e21_V_per_m2": -10.2, "asymmetry": 0, "Vzz_axis": "along c"}}}, "ground_state": {"method": "r²SCAN", "program": "dft", "energy_above_hull_meV_per_atom": 14, "magnetic_order": "none"}, "notes_on_the_results": {"notes": ["By Löwdin's projections, Sn's valence shell holds 1.55 s and 3.10 p electrons, of which the p orbital along the axis of Vzz holds 1.09 electrons, and the two across it 1.00 each on average. These counts move charge from anions to cations, so they compare only between sites with like neighbours, and to about 0.03 electron. In our tests an imbalance of under 0.2 electron followed the gradient poorly. In a few test crystals an s electron was worth about +3.6 mm/s of shift, and a p electron −0.4."]}, "run_times": {"this_property": ["r²SCAN single point with electric field gradients, 2 runs (8 atoms): 12 s (1,125 k-points) and 19 s (2,601 k-points) on 16 vCPUs (AMD EPYC).", "r²SCAN single point (8 atoms, 500 k-points): 16 s on 4 vCPUs (AMD EPYC).", "Together these used 9.3 vCPU-minutes."]}}